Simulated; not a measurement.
{"formula": "Ca3MgPd4", "space_group": "P4/mmm", "property": "relaxed structure and formation energy", "method": {"name": "r²SCAN", "program": "dft", "known_error": "On alloys and other crystals with few anions or none in our tests, it missed measured formation enthalpies by 0.05 eV per atom and volumes by 1.5% on average. Its competing phases and elements may have used any of our builds. Put on one zero, their energies agreed within 0.13 meV per atom in nine of ten, but about one magnetic run in fifty ended in another state."}, "notes": ["A learned potential took the relaxation's first steps, and DFT finished it. No distortion of lower symmetry was looked for, except any that an order of spins or orbitals brings, so the crystal may be unstable against one.", "The hull is built from a list of measured and predicted phases of these elements, in the same method. Most of those were relaxed by a learned potential and then loosely by DFT, which in a few left the potential's cell as it was.", "In our tests the cohesive energies of 22 transition metals missed by 0.4 eV per atom on average, and a compound carries its elements' errors in proportion.", "The states at the Fermi level are averaged over about 0.1 eV.", "A label such as Ca1 counts that element's sites, in the structure's order.", "The formation energy is relative to fcc Ca, hcp Mg and fcc Pd (ferromagnetic in r²SCAN, unlike the real metal; the moments lower that metal by about 10 meV per Pd atom).", "Our list of phases has no other structure of this formula, so none was compared."], "structure": {"cell": {"a": 3.404, "c": 13.823}, "sites": [["Ca", "1a", 0, 0, 0], ["Ca", "2g", 0, 0, 0.2609], ["Mg", "1b", 0, 0, 0.5], ["Pd", "2h", 0.5, 0.5, 0.1307], ["Pd", "2h", 0.5, 0.5, 0.3968]], "relaxed_in": "r²SCAN", "before_relaxation": {"source": "a calculated one from the Alexandria database", "space_group": "P4/mmm", "cell": {"a": 3.417, "c": 14.065}, "sites": [["Ca", "1a", 0, 0, 0], ["Ca", "2g", 0, 0, 0.2614], ["Mg", "1b", 0, 0, 0.5], ["Pd", "2h", 0.5, 0.5, 0.1309], ["Pd", "2h", 0.5, 0.5, 0.3969]]}}, "values": {"formation_energy_eV_per_atom": -0.642, "energy_above_hull_meV_per_atom": 40, "cohesive_energy_eV_per_atom": 3.69, "band_gap_eV": 0.0, "states_at_fermi_level_per_eV_per_atom": 0.39, "unenhanced_sommerfeld_coefficient_mJ_per_K2_per_mol_of_atoms": 0.91, "density_g_per_cm3": 5.91, "volume_Å3_per_atom": 20.03, "magnetic_order": "none", "dimensions_of_bonding": 3, "is_polar": false, "nearest_neighbours_Å": {"Mg–Pd": 2.8, "Ca–Pd": 3.01}, "neighbours": {"Ca1": "8 Pd at 3.01 Å and 4 Ca at 3.40 Å", "Ca2": "8 Pd (4 at 3.01 and 4 at 3.05 Å), 1 Mg at 3.31 Å and 4 Ca at 3.40 Å", "Mg": "8 Pd at 2.80 Å and 2 Ca at 3.31 Å", "Pd1": "8 Ca at 3.01 Å and 4 Pd at 3.40 Å", "Pd2": "4 Mg at 2.80 Å, 5 Pd (1 at 2.85 and 4 at 3.40 Å) and 4 Ca at 3.05 Å"}, "shortest_distances_of_other_pairs_Å": {"Mg–Mg": 3.4}, "lowest_mixture_of_other_formulas": [{"formula": "Ca3MgPd3", "space_group": "Cmcm", "share_of_atoms": 0.438, "formation_energy_eV_per_atom": -0.665, "structure_is_from": "Alexandria"}, {"formula": "Ca2MgPd3", "space_group": "R-3m", "share_of_atoms": 0.375, "formation_energy_eV_per_atom": -0.687, "structure_is_from": "Alexandria"}, {"formula": "CaPd2", "space_group": "Fd-3m", "share_of_atoms": 0.188, "formation_energy_eV_per_atom": -0.716, "structure_is_from": "the Materials Project"}], "energy_above_that_mixture_meV_per_atom": 40}, "notes_on_the_results": {"notes": ["No lower state came from starting with parallel spins."]}, "run_times": {"relaxation_and_ground_state": ["The learned potential PET-MAD, first guess at the structure, which DFT may not use (8 atoms): 12 s on 4 vCPUs (AMD EPYC).", "r²SCAN single point, 5 runs (8 atoms): from 10 s (64 k-points, spin-polarised) to 19 s (256 k-points, spin-polarised, light settings) on 4 vCPUs (AMD EPYC), summing to 65 s.", "r²SCAN relaxation (8 atoms, 256 k-points, 5 steps): 19 s on 4 vCPUs (AMD EPYC).", "r²SCAN relaxation (8 atoms, 600 k-points, 4 steps): 10 s on 16 vCPUs (AMD EPYC).", "r²SCAN single point with band energies (8 atoms, 256 k-points, bands at 162 k-points): 7 s on 16 vCPUs (AMD EPYC).", "Together these used 11 vCPU-minutes."]}}